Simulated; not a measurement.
{"formula": "Ni(AsF6)2", "space_group": "P-1", "property": "magnetic ground state among collinear orders", "method": {"name": "r²SCAN+U+rVV10 (U = 2.4 eV on Ni)", "program": "dft", "known_error": "On oxides and halides with a U in our tests, it told rightly whether a magnet has a net moment or is an antiferromagnet in 158 of 184, missed measured ordered moments by 0.3 μB on average, and gave an order to 10 of 11 that really have none. Its competing phases and elements may have used any of our builds. Put on one zero, their energies agreed within 0.13 meV per atom in nine of ten, but about one magnetic run in fifty ended in another state."}, "notes": ["The moments are spins alone, and a site's is that within a sphere whose radius is about 0.4 of its atom's shortest bond.", "In our tests on five chlorides and bromides, the gap in r²SCAN with a U was up to 1.5 eV too narrow. We have tested no fluoride, whose gap may be several eV too narrow."], "caution": "Some of these results are doubtful; see the notes after them.", "structure": {"cell": {"a": 4.777, "b": 5.158, "c": 8.312, "alpha": 74.61, "beta": 89.84, "gamma": 62.49}, "sites": [["Ni", "1a", 0, 0, 0], ["As", "2i", 0.2601, 0.5067, 0.74], ["F", "2i", 0.0217, 0.2721, 0.4294], ["F", "2i", 0.0029, 0.7228, 0.8686], ["F", "2i", 0.0742, 0.2683, 0.7992], ["F", "2i", 0.4378, 0.7307, 0.7144], ["F", "2i", 0.4745, 0.7354, 0.0632], ["F", "2i", 0.4832, 0.7376, 0.3578]], "relaxed_in": "r²SCAN+U+rVV10 (U = 2.4 eV on Ni)", "starting_structure": "a guess, made by putting other elements into another crystal's structure, and relaxing or resizing it with learned potentials"}, "values": {"magnetic_order": "antiferromagnetic", "kind_of_order_is_decided_in_this_method": true, "net_moment_μB_per_formula_unit": 0.0, "site_moments_μB": {"Ni": [1.77, -1.77]}, "list_of_orders": [{"order": "the ground state's order (spins opposed in none of the Ni–Ni pairs at 4.78 Å, all at 5.16 Å and all at 8.31 Å)", "energy_meV_per_magnetic_atom": -0.7}, {"order": "spins opposed in none of the Ni–Ni pairs at 4.78 Å, all at 5.16 Å and none at 8.31 Å", "energy_meV_per_magnetic_atom": -0.7}, {"order": "spins opposed in all of the Ni–Ni pairs at 4.78 Å, half at 5.16 Å and all at 8.31 Å", "energy_meV_per_magnetic_atom": -0.4}, {"order": "spins opposed in all of the Ni–Ni pairs at 4.78 Å, half at 5.16 Å and none at 8.31 Å", "energy_meV_per_magnetic_atom": -0.4}, {"order": "parallel spins", "energy_meV_per_magnetic_atom": 0}]}, "ground_state": {"method": "r²SCAN+U+rVV10", "program": "dft", "energy_above_hull_meV_per_atom": 0}, "notes_on_the_results": {"notes": ["By their coarse meshes of k-points, the list's energies can be several meV off.", "The lowest orders that were compared lie within 1 meV per magnetic atom of each other, so in this method the crystal would order only below about 10 K, if at all, unless other pairs of spins couple more strongly.", "Spins are parallel out to 4.78 Å, and opposed in all of the Ni–Ni pairs at 5.16 Å. The spins form alternating (011) layers, 4.4 Å apart.", "This is the lowest state found from nine collinear starts. The list's distances and energies, per Ni, are from rougher runs with fewer k-points, on the structure relaxed from parallel spins. With the full k-points, and relaxed only where that promised a gain, this state lies 0.7 meV per Ni below parallel spins. Relaxing this order promised next to no gain, so its structure is the one to which the parallel start relaxed. The list leaves out further states, from 0.0 up."]}}